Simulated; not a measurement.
{"formula": "Sr2NbVO6", "space_group": "C2/m", "property": "electronic permittivity and Born charges", "method": {"name": "HSE06 perturbation theory, with the ions held, on the structure from r²SCAN+U (U = 1 eV on V), in its magnetic order and averaged over that order's domains", "program": "dft", "known_error": "In our tests of HSE06 on 15 magnetic insulators, beside four in which it gave no value or didn't finish, the electronic permittivity was typically 6% from the measured one, and no crystal's mean error was much over 10%, except in two compounds of Eu, whose values were 20 and 51% too high."}, "notes": ["The indices and the reflectance, at normal incidence, hold well below the gap and above the vibrations, and the polarisability is by Clausius and Mossotti's relation. A single permittivity is a mean over directions, and the single index and the reflectance follow from the mean electronic permittivity. The principal indices are listed lowest first, and the birefringence is their spread.", "Tensors have x along a and y in the plane of a and b, and a Born tensor is that of the atom at its site's listed position, with a row for each direction of the field. An element's sites are numbered in the structure's order.", "The structure's stability wasn't tested in HSE06.", "The remaining notes are on the crystal's structure and ground state.", "The crystal's structure is within 0.1 Å of space group I4/m.", "In our tests on oxides, the gap in r²SCAN with a U missed measured ones by 0.5 eV on average, and was about as often too wide as too narrow.", "r²SCAN+U can choose the wrong magnetic order, or give one to a crystal that really has none."], "caution": "Some of these results are doubtful; see the notes after them.", "values": {"electronic_permittivity": 4.97, "refractive_index": 2.23, "principal_refractive_indices": [2.22, 2.222, 2.247], "birefringence": 0.026, "reflectance_below_the_gap": 0.145, "electronic_polarisability_Å3_per_formula_unit": 16.9, "electronic_permittivity_tensor": [[4.94, 0, 0], [0, 4.93, 0], [0, 0, 5.05]], "born_charges_e": [{"site": "Sr", "mean": 2.55, "tensor": [[2.52, -0.07, 0.03], [0.06, 2.61, 0], [-0.03, -0.02, 2.52]]}, {"site": "Nb1", "mean": 7.34, "tensor": [[7.34, 0, 0.29], [0, 7.27, 0], [-0.45, 0, 7.41]]}, {"site": "Nb2", "mean": 7.35, "tensor": [[7.26, 0, 0.36], [0, 7.3, 0], [-0.26, 0, 7.5]]}, {"site": "V1", "mean": 4.15, "tensor": [[4.69, 0, -0.24], [0, 3.12, 0], [0.26, 0, 4.65]]}, {"site": "V2", "mean": 4.16, "tensor": [[3.24, 0, 0.08], [0, 4.66, 0], [0.2, 0, 4.59]]}, {"site": "O1", "mean": -2.64, "tensor": [[-1.74, 0, -0.01], [0, -4.46, 0], [0, 0, -1.7]]}, {"site": "O2", "mean": -2.82, "tensor": [[-1.68, 0, -0.03], [0, -4.88, 0], [-0.07, 0, -1.89]]}, {"site": "O3", "mean": -2.83, "tensor": [[-1.7, 0, 0.09], [0, -1.86, 0], [0.32, 0, -4.92]]}, {"site": "O4", "mean": -2.83, "tensor": [[-4.89, 0, -0.16], [0, -1.7, 0], [-0.11, 0, -1.91]]}, {"site": "O5", "mean": -2.66, "tensor": [[-4.46, 0, -0.32], [0, -1.78, 0], [-0.13, 0, -1.73]]}, {"site": "O6", "mean": -2.84, "tensor": [[-1.84, 0, 0.14], [0, -1.72, 0], [0.18, 0, -4.96]]}]}, "structure": {"cell": {"a": 7.921, "b": 7.999, "c": 7.852, "beta": 90.01}, "sites": [["Sr", "8j", 0.2497, 0.2498, 0.2498], ["Nb", "2a", 0, 0, 0], ["Nb", "2d", 0, 0.5, 0.5], ["V", "2b", 0, 0.5, 0], ["V", "2c", 0, 0, 0.5], ["O", "4g", 0, 0.2454, 0], ["O", "4h", 0, 0.249, 0.5], ["O", "4i", 0.0314, 0, 0.7489], ["O", "4i", 0.2508, 0, 0.0313], ["O", "4i", 0.2546, 0, 0.4675], ["O", "4i", 0.4681, 0, 0.7508]], "relaxed_in": "r²SCAN+U (U = 1 eV on V)", "starting_structure": "a calculated one from the Alexandria database"}, "ground_state": {"method": "r²SCAN+U", "program": "dft", "energy_above_hull_meV_per_atom": 0, "magnetic_order": "antiferromagnetic"}, "notes_on_the_results": {"notes": ["Where the gap without exact exchange is narrow or closed, as it is here, HSE06's electronic permittivity can be far off.", "The remaining notes are on the crystal's structure and ground state.", "The crystal's relaxation began in space group P2_1/c with 20 atoms in the primitive cell, and didn't keep that symmetry."]}, "run_times": {"this_property": ["HSE06 single point (40 atoms, 16 k-points, spin-polarised): 4.5 h on 16 vCPUs (Intel Xeon).", "HSE06 DFPT permittivity and Born charges with their ground state (40 atoms, 16 k-points, further k-points of its own for the field's response, spin-polarised): 18 min on 32 vCPUs (AMD EPYC).", "Together these used 82 vCPU-hours."]}}